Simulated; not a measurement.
{"formula": "Ru2CrGe", "space_group": "Fm-3m", "property": "Bader charges", "method": {"name": "r²SCAN, with Bader's analysis of the density", "program": "our DFT code", "known_error": "In our tests on over 100 crystals, our DFT code's and VASP's mean charges of an element differed by 0.01 e in the median, and by about 0.3 e at most, in perchlorates, where our DFT code's match a calculation with all the electrons."}, "notes": ["A Bader charge is not an oxidation state: in a salt it's usually smaller, and in an alloy it also counts how the atoms share the space.", "Our own script averages the atoms' charges, and gives any maximum of the density on a bond between two like atoms of a non-metal or metalloid to those atoms.", "The remaining notes are on the crystal's structure and ground state.", "r²SCAN can choose the wrong magnetic order, or give one to a crystal that really has none."], "caution": "The crystal's structure or ground state is in some doubt; see the notes after the results.", "values": {"mean_charges_e": {"Ru": -0.59, "Cr": 0.95, "Ge": 0.23}, "mean_basin_volumes_Å3": {"Ru": 15.7, "Cr": 9.3, "Ge": 12.3}}, "structure": {"cell": {"a": 5.964}, "sites": [["Ru", "8c", 0.25, 0.25, 0.25], ["Cr", "4a", 0, 0, 0], ["Ge", "4b", 0.5, 0.5, 0.5]], "relaxed_in": "r²SCAN", "starting_structure": "a calculated one from the Materials Project"}, "ground_state": {"method": "r²SCAN", "program": "our DFT code", "energy_above_hull_meV_per_atom": 0, "magnetic_order": "antiferromagnetic"}, "notes_on_the_results": {"notes": ["The remaining notes are on the crystal's structure and ground state.", "Calculated moments can open a gap as narrow as this crystal's in one that is really a metal, as r²SCAN's do in TaSe₂, though a real gap may also be wider."]}, "run_times": {"this_property": ["Our DFT code, r²SCAN single point with Bader charges (16 atoms, 1,024 k-points, spin-polarised): 65 s on 16 vCPUs (AMD EPYC)."]}}